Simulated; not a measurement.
{"formula": "PtB", "space_group": "I4/mmm", "property": "relaxed structure and formation energy", "method": {"name": "r²SCAN", "program": "our DFT code", "known_error": "On alloys and other crystals with few anions or none in our tests, it missed measured formation enthalpies by 0.05 eV per atom and volumes by 1.5% on average. Its competing phases and elements may have used one too. Put on one zero, their energies agreed within 0.13 meV per atom in nine of ten, but about one magnetic run in fifty ended in another state."}, "notes": ["A learned potential took the relaxation's first steps, and DFT finished it. No distortion of lower symmetry was looked for, except any that an order of spins or orbitals brings, so the crystal may be unstable against one.", "The values with spin–orbit coupling rest on a further run, with no atom moved. All the others leave it out. In our tests on six compounds, our DFT code and VASP differed by 0.01 eV per atom on average in the coupling's effect on the formation energy.", "The hull is built from a list of measured and predicted phases of these elements, in the same method. Most of those were relaxed by a learned potential and then loosely by DFT, which in a few left the potential's cell as it was.", "In our tests the cohesive energies of 22 transition metals missed by 0.4 eV per atom on average, and a compound carries its elements' errors in proportion.", "The states at the Fermi level are averaged over about 0.1 eV.", "The formation energy is relative to fcc Pt and α-rhombohedral B."], "structure": {"cell": {"a": 3.817, "c": 7.508}, "sites": [["Pt", "4d", 0, 0.5, 0.25], ["B", "4e", 0, 0, 0.1137]], "relaxed_in": "r²SCAN", "before_relaxation": {"source": "a calculated one from the Alexandria database", "space_group": "I4/mmm", "cell": {"a": 3.841, "c": 7.569}, "sites": [["Pt", "4d", 0, 0.5, 0.25], ["B", "4e", 0, 0, 0.1129]]}}, "values": {"formation_energy_eV_per_atom": -0.226, "energy_above_hull_meV_per_atom": 0, "cohesive_energy_eV_per_atom": 6.16, "band_gap_eV": 0.0, "states_at_fermi_level_per_eV_per_atom": 0.09, "unenhanced_sommerfeld_coefficient_mJ_per_K2_per_mol_of_atoms": 0.2, "density_g_per_cm3": 12.5, "volume_Å3_per_atom": 13.68, "magnetic_order": "none", "formation_energy_with_spin_orbit_eV_per_atom": -0.198, "band_gap_with_spin_orbit_eV": 0.0, "states_at_fermi_level_with_spin_orbit_per_eV_per_atom": 0.09, "dimensions_of_bonding": 3, "is_polar": false, "nearest_neighbours_Å": {"B–B": 1.71, "Pt–B": 2.17}, "neighbours": {"Pt": "4 B at 2.17 Å and 4 Pt at 2.70 Å [PtB₄ tetrahedron, angles 103 to 124°]", "B": "1 B at 1.71 Å and 4 Pt at 2.17 Å"}, "lowest_mixture_of_other_formulas": [{"formula": "Pt2B", "space_group": "Pnnm", "share_of_atoms": 0.75, "formation_energy_eV_per_atom": -0.285, "structure_is_by_analogy": true}, {"formula": "B", "share_of_atoms": 0.25}], "energy_above_that_mixture_meV_per_atom": -12}, "measured": ["Measured on PtB (hexagonal, P63/mmc): density 17.25 g/cm³ (theoretical density).", "Measured on PtB (hexagonal, P63/mmc): density 17.25 g/cm³ (theoretical density from lattice).", "Measured on PtB (P63/mmc): density 17.253 g/cm³ (X-ray).", "Measured on BPt (P63/mmc): volume 9.91 Å³/atom (diffraction)."], "notes_on_the_results": {"notes": ["Another structure of this formula, one from OQMD in space group P-3m1, lies 21 meV per atom above the crystal.", "No lower state came from starting with parallel spins.", "Its electrons could fill whole bands, but these overlap the next by at least 1.76 eV."]}, "run_times": {"relaxation_and_ground_state": ["The learned potential PET-MAD, first guess at the structure, which DFT may not use (4 atoms): 15 s on 4 vCPUs (AMD EPYC).", "Our DFT code, r²SCAN single point, 4 runs (4 atoms): from 4 s (147 k-points, spin-polarised) to 6 s (600 k-points, spin-polarised, light settings) on 4 vCPUs (AMD EPYC), summing to 21 s.", "Our DFT code, r²SCAN relaxation (4 atoms, 800 k-points, 6 steps): 8 s on 4 vCPUs (AMD EPYC).", "Our DFT code, r²SCAN relaxation (4 atoms, 3,888 k-points, 6 steps): 10 s on 16 vCPUs (AMD EPYC).", "Our DFT code, r²SCAN single point with band energies (4 atoms, 800 k-points, bands at 301 k-points): 10 s on 4 vCPUs (AMD EPYC).", "Our DFT code, r²SCAN single point with density of states (4 atoms, 15×15×15 k-mesh): 11 s on 4 vCPUs (AMD EPYC).", "Our DFT code, r²SCAN+SOC single point with density of states (4 atoms, 15×15×15 k-mesh): 13 s on 16 vCPUs (AMD EPYC).", "Together these used 10 vCPU-minutes."]}}